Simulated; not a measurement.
{"formula": "CrVO2Cl2", "space_group": "Pmm2", "property": "Bader charges", "method": {"name": "r²SCAN+U+rVV10 (U = 1 eV on Cr and 1 eV on V), with Bader's analysis of the density", "program": "our DFT code", "known_error": "In our tests on over 100 crystals, our DFT code's and VASP's mean charges of an element differed by 0.01 e in the median, and by about 0.3 e at most, in perchlorates, where our DFT code's match a calculation with all the electrons."}, "notes": ["A Bader charge is not an oxidation state: in a salt it's usually smaller, and in an alloy it also counts how the atoms share the space.", "Our own script averages the atoms' charges, and gives any maximum of the density on a bond between two like atoms of a non-metal or metalloid to those atoms.", "The remaining notes are on the crystal's structure and ground state.", "In our tests on oxides, the gap in r²SCAN with a U missed measured ones by 0.5 eV on average, and was about as often too wide as too narrow.", "r²SCAN+U+rVV10 can choose the wrong magnetic order, or give one to a crystal that really has none."], "values": {"mean_charges_e": {"Cr": 1.8, "V": 1.9, "O": -1.25, "Cl": -0.6}, "mean_basin_volumes_Å3": {"Cr": 8.3, "V": 8.4, "O": 12.0, "Cl": 28.0}}, "structure": {"cell": {"a": 3.241, "b": 3.821, "c": 7.796}, "sites": [["Cr", "1a", 0, 0, 0], ["V", "1d", 0.5, 0.5, 0.2243], ["O", "1b", 0, 0.5, 0.0573], ["O", "1c", 0.5, 0, 0.1591], ["Cl", "1b", 0, 0.5, 0.4451], ["Cl", "1c", 0.5, 0, 0.7851]], "relaxed_in": "r²SCAN+U+rVV10 (U = 1 eV on Cr and 1 eV on V)", "starting_structure": "a calculated one from the Open Quantum Materials Database"}, "ground_state": {"method": "r²SCAN+U+rVV10", "program": "our DFT code", "energy_above_hull_meV_per_atom": 20, "magnetic_order": "ferrimagnetic"}, "run_times": {"this_property": ["Our DFT code, r²SCAN+U+rVV10 single point with Bader charges (24 atoms, 128 k-points, spin-polarised): 92 s on 16 vCPUs (Intel Xeon)."]}}